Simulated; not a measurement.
{"formula": "Y2W3O12", "space_group": "Pbcn", "property": "electric field gradients and quadrupole couplings", "method": {"name": "r²SCAN", "program": "dft", "known_error": "In our tests on 74 crystals, 83 quadrupole couplings of various elements lay typically 10% from the measured ones, and within 25% four times in five, though small ones can be far off."}, "notes": ["The gradients are for atoms at rest. Vzz is the tensor's principal value of largest size. A coupling is the size of eQVzz/h, for the isotope's tabulated quadrupole moment Q (Stone, IAEA, INDC(NDS)-0833, 2021). A site's number counts its element's sites in the structure's order.", "Spin–orbit coupling is left out, which can move the gradients at and beside W. In our tests it moved some heavy elements' by next to nothing, and Bi's in Bi₂Se₃ by over half.", "We haven't compared a gradient at W1 and W2 with measurement, so the known error doesn't cover it.", "The remaining notes are on the crystal's structure and ground state.", "A real form can lie above another if it is made at high pressure or temperature. DFT can also misrank two forms, as r²SCAN puts rutile above anatase, and hcp Co above bcc.", "In a wide-gap oxide of Ti, V, Nb, Ta, Mo or W, the gap in r²SCAN is typically 0 to 15% below the measured edge of absorption, by our tests."], "caution": "The crystal's structure or ground state is in some doubt; see the notes after the results.", "structure": {"cell": {"a": 14.047, "b": 10.052, "c": 10.158}, "sites": [["Y", "8d", 0.1178, 0.2508, 0.0319], ["W", "4c", 0, 0.5254, 0.25], ["W", "8d", 0.1431, 0.1083, 0.3842], ["O", "8d", 0.033, 0.1801, 0.431], ["O", "8d", 0.0613, 0.373, 0.8649], ["O", "8d", 0.0833, 0.423, 0.1665], ["O", "8d", 0.139, 0.0659, 0.9118], ["O", "8d", 0.1627, 0.1393, 0.2144], ["O", "8d", 0.2361, 0.1798, 0.4792]], "relaxed_in": "r²SCAN", "starting_structure": "a calculated one from the Materials Project"}, "values": {"sites": {"Y": {"Vzz_1e21_V_per_m2": 1.93, "asymmetry": 0.29}, "W1": {"Vzz_1e21_V_per_m2": 1.93, "asymmetry": 0.18}, "W2": {"Vzz_1e21_V_per_m2": 2.36, "asymmetry": 0.44}, "O1": {"Vzz_1e21_V_per_m2": 2.03, "asymmetry": 0.04, "Vzz_axis": "towards a neighbouring W", "isotope": "17O", "quadrupole_coupling_size_MHz": 1.26, "highest_NQR_line_MHz": 0.377}, "O2": {"Vzz_1e21_V_per_m2": 2.11, "asymmetry": 0.05, "Vzz_axis": "towards a neighbouring W", "isotope": "17O", "quadrupole_coupling_size_MHz": 1.31, "highest_NQR_line_MHz": 0.392}, "O3": {"Vzz_1e21_V_per_m2": 1.96, "asymmetry": 0.03, "Vzz_axis": "towards a neighbouring W", "isotope": "17O", "quadrupole_coupling_size_MHz": 1.22, "highest_NQR_line_MHz": 0.364}, "O4": {"Vzz_1e21_V_per_m2": 2.03, "asymmetry": 0.05, "Vzz_axis": "towards a neighbouring W", "isotope": "17O", "quadrupole_coupling_size_MHz": 1.26, "highest_NQR_line_MHz": 0.376}, "O5": {"Vzz_1e21_V_per_m2": 1.93, "asymmetry": 0.13, "Vzz_axis": "towards a neighbouring W", "isotope": "17O", "quadrupole_coupling_size_MHz": 1.19, "highest_NQR_line_MHz": 0.357}, "O6": {"Vzz_1e21_V_per_m2": 2.07, "asymmetry": 0.05, "Vzz_axis": "towards a neighbouring W", "isotope": "17O", "quadrupole_coupling_size_MHz": 1.28, "highest_NQR_line_MHz": 0.383}}}, "ground_state": {"method": "r²SCAN", "program": "dft", "energy_above_hull_meV_per_atom": 17, "magnetic_order": "none"}, "notes_on_the_results": {"notes": ["By Löwdin's projections, O1's p orbital along the axis of Vzz holds 1.56 electrons, and the two across it 1.67 each on average; O2's p orbital along the axis of Vzz holds 1.56 electrons, and the two across it 1.67 each on average; O6's p orbital along the axis of Vzz holds 1.57 electrons, and the two across it 1.67 each on average. These counts move charge from anions to cations, so they compare only between sites with like neighbours, and to about 0.03 electron. In our tests an imbalance of under 0.2 electron followed the gradient poorly.", "The remaining notes are on the crystal's structure and ground state.", "The crystal lies 17 meV per atom above another structure of this formula, one built by analogy in space group C2/c."]}, "run_times": {"this_property": ["r²SCAN single point with electric field gradients (68 atoms, 36 k-points): 37 s on 16 vCPUs (AMD EPYC).", "r²SCAN single point (68 atoms, 36 k-points): 61 s on 16 vCPUs (AMD EPYC).", "Together these used 26 vCPU-minutes."]}}